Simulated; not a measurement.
{"formula": "TmCuS2", "space_group": "Pnma", "property": "effective masses", "method": {"name": "r²SCAN without spin–orbit coupling or phonons, as the bare bands' conductivity masses, averaged over each edge's carriers at 300 K", "program": "Our DFT code and BoltzTraP2 26.3.1", "known_error": "We have no test with 4f electrons in the core, and in our tests against HSE06 with spin–orbit coupling, r²SCAN's mean masses were 8% off for the electrons of 12 semiconductors and 13% off for the holes of nine, which were mostly too light."}, "notes": ["A carrier's mass is the harmonic mean over directions.", "The distance to the next band is the least at one k-point, among the states within 0.1 eV of the edge.", "Real 4f levels, which are left out, can lie within the gap, and then take the place of a band edge.", "Coordinates of k are in the reciprocal axes of the conventional cell.", "The remaining notes are on the crystal's structure and ground state.", "Tm is calculated as trivalent, with its 4f electrons held in the core, so their moment and levels are left out. Its PAW file is pslibrary's, regenerated with an added f projector that was set by agreement with VASP.", "Tm's empty 4f level may really lie below the conduction band, and narrow the gap.", "r²SCAN puts Cu's and Ag's filled d levels too high, so such a compound's gap is typically 0.6 to 1.1 eV too narrow, and can close."], "values": {"electron_mass_mₑ": 0.76, "electron_masses_by_direction_mₑ": {"along b": 0.31, "along c": 2.4, "along a": 2.8}, "electron_density_of_states_mass_mₑ": 1.8, "effective_density_of_conduction_states_at_300_K_per_cm3": 6.2e+19, "conduction_bottom_at": "near k = (0, 0, 0.3)", "distance_to_the_next_conduction_band_eV": 0.0, "hole_mass_mₑ": 1.2, "hole_masses_by_direction_mₑ": {"along b": 0.74, "along c": 1.3, "along a": 2.1}, "hole_density_of_states_mass_mₑ": 1.1, "effective_density_of_valence_states_at_300_K_per_cm3": 3e+19, "valence_top_at": "Γ", "distance_to_the_next_valence_band_eV": 0.01}, "structure": {"cell": {"a": 13.21, "b": 3.896, "c": 6.201}, "sites": [["Tm", "4c", 0.1342, 0.25, 0.0001], ["Cu", "4c", 0.455, 0.25, 0.8798], ["S", "4c", 0.2948, 0.25, 0.7391], ["S", "4c", 0.4602, 0.25, 0.2575]], "relaxed_in": "r²SCAN", "starting_structure": "a calculated one from the Materials Project"}, "ground_state": {"method": "r²SCAN", "program": "our DFT code", "energy_above_hull_meV_per_atom": 0, "magnetic_order_without_4f_moments": "none"}, "notes_on_the_results": {"notes": ["The remaining notes are on the crystal's structure and ground state.", "The crystal's relaxation began in space group P2_12_12_1 with 16 atoms in the primitive cell, and ended within 0.03 Å of the higher symmetry of space group Pnma."]}, "run_times": {"this_property": ["Our DFT code, r²SCAN single point with band energies, 6 runs (16 atoms, 30 k-points): from 8 s (bands at 42 k-points) to 35 s (bands at 320 k-points) on 16 vCPUs (AMD EPYC), summing to 2.1 min.", "Our DFT code, r²SCAN single point with band energies (16 atoms, 30 k-points, bands at 1 k-point): 13 s on 4 vCPUs (AMD EPYC).", "BoltzTraP2, band interpolation and Boltzmann transport (16 atoms, 8 bands, 719 irreducible k-points): 16 s on 4 vCPUs (Intel Xeon).", "Together these used 36 vCPU-minutes."]}}